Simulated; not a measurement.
{"step": "RuOF4* + Al* → RuOF3* + AlF*", "covered_by": "Al*, 14 in the cell, or 13.8 a nm²", "face": "Ru(0001)", "about": "Part of a network of reactions for the thermal atomic layer deposition of Ru on itself. The slab was cut from the crystal at rev-vdW-DF2's lattice (a = 2.711, c = 4.276 Å), and is 6.4 Å thick, with its lowest 50% of atoms held. In rev-vdW-DF2's tests of this slab with Cl, CO and an adatom, a finer k-mesh than the energies' moved an energy of adsorption by up to 0.01 eV (0.5%), a wider cell (where the site was the same) by 0.01 eV (0.6%), and more held layers by 0.07 eV (3.3%), where the percentages are of those energies' mean size.", "method": "Plane-wave PAW DFT in our DFT code. rev-vdW-DF2 made the structures and vibrations, from starts that learned potentials proposed, and r²SCAN+rVV10, optB88-vdW and RPBE are single points on those structures. optB88-vdW is close kin to rev-vdW-DF2, so their agreement shows little. RPBE has no dispersion, so it binds large fragments too weakly, to the slab and to each other. A star marks what is adsorbed. Energies are electronic, with no zero-point energy unless they say so. PET-MAD ran with D3 dispersion. The slab is Ru64, with its lowest 32 atoms held, in a cell of 1.02 nm² by 25 Å, with a dipole correction. Its k-mesh is 2×2 shifted for structures and 3×3 shifted for energies, which are extrapolated from a Gaussian smearing of 0.2 eV. Each energy had a search for lower electronic states. rev-vdW-DF2's also tested for a magnet, and the other methods have spin only where it found one. In a bond or a structure the slab's atoms are marked (s) and the layer's (l), and z is from the slab's highest atom under the layer alone. Atoms count as bonded within 1.22 times the sum of their covalent radii plus 0.1 Å, and hollows of different stacking aren't told apart. Wavenumbers are with the slab held still, so by the reduced mass the stretch of a bond to one of its atoms is too low, by up to about half where that atom is much the lighter. The layer is held still too, so the stretch of a heavy atom's bond to one of its light atoms can be several times too low. The layer serves as the surface. Its atoms stay near their places in the lowest arrangement found in which all touch the slab, and none of the slab's moves by over about 1.8 Å. Each energy is taken against that layer alone. Whatever the equation names is added to the whole layer. Whether such a layer would form, or last at a process's temperature, isn't tested here. Each reactant and product is at its lowest found, in a cell of its own with the whole layer.", "the_layer_alone_in_rev-vdW-DF2": {"copies_by_their_bonds": {"Al to 3 Ru": 14}, "contacts_of_bonding_length_between_copies": {"Al–Al": 36}}, "search": "The learned potential PET-MAD began 36 scans and 80 guesses with the bonds half made, and refined the lowest. DFT tried 2 of its lowest paths, and a lower one may exist. Moves between sites are taken to be faster than the step.", "known_errors": ["Against 15 barriers of small molecules on Ru, Rh, Ir and NiAl, derived from measurements (three are those of functionals that match molecular beams, one of them RPBE), the mean absolute error was 0.41 eV (46% of the mean size) in rev-vdW-DF2, 0.50 (55%) in r²SCAN+rVV10, 0.35 (39%) in optB88-vdW and 0.16 (18%) in RPBE. On average rev-vdW-DF2 put the 7 from the gas 0.56 eV (77%) too low, the 5 splittings on the surface 0.29 eV (31%) too low and the 3 recombinations 0.28 eV (22%) too high. In rev-vdW-DF2, 29 differences between them of over 0.2 eV (0.87 on average) were 58% off, and 86% had the right sign. So rev-vdW-DF2 missed our pass mark (0.2 eV and 25%, with differences under 50% off and 85% right in sign). RPBE met it. Trends between faces are barely tested. No measured case had a halogen, a precursor or a large ligand, or was on Mo or a silicide.", "In all 26 whole reactions that were checked against tabulated enthalpies (of metal halides, carbonyls and RuO₄), all four methods put the way from the gaseous precursor to the film too far uphill, by a mean 1.6 to 1.9 eV a molecule (47% to 57% of the mean size). Their spread doesn't show this error, and how it's shared among the steps is unknown.", "That check is of clean faces. Among spectators only two values were checked, water's binding among O on Ru and CO's barrier to burning among O on Rh (with 0.44 of a layer, against the measured 0.5), and the mean absolute error was 0.18 eV (20% of the mean size) in rev-vdW-DF2, 0.33 (37%) in r²SCAN+rVV10, 0.18 (21%) in optB88-vdW and 0.27 (30%) in RPBE. These are too few for a pass.", "A lower arrangement may exist. A fragment that is no step's reactant has seldom had such a start.", "Of 161 random states and tops on covered faces, a search twice as long from another seed found one lower by over 0.1 eV for 29 (18%), by 1.12 eV at most, and only a higher one for 25. It found one for 1 of the 2 that had none.", "In 14 random cases with no spin in the narrower cells, VASP's r²SCAN+rVV10 gave the saddles' heights over their two ends within 0.008 eV of this program's on average (1.0% of their mean size), and 0.04 eV at worst."], "outcome": "The top is a saddle that was converged on DFT's forces, with a negative curvature along its mode. DFT relaxations from its two sides gave the structures before and after it. Those could stop at 0.05 eV/Å, so either may be a shelf and no true minimum.", "top_above_the_reactants_eV": {"covered": {"rev-vdW-DF2": 1.4, "r²SCAN+rVV10": 2.1, "optB88-vdW": 1.22, "RPBE": 1.58, "range": "0.88 eV, 56% of their mean size (0.88 eV without RPBE)"}, "clean": {"rev-vdW-DF2": -0.71, "r²SCAN+rVV10": -0.7, "optB88-vdW": -0.75, "RPBE": -0.71}}, "rise_of_the_top_from_the_clean_face_eV": {"rev-vdW-DF2": -0.62, "r²SCAN+rVV10": -0.5, "optB88-vdW": -0.82, "RPBE": -0.95, "range": "0.45 eV, 62% of their mean size (0.32 eV without RPBE)", "signs": "agree"}, "rates": {"about": "By transition-state theory, at kT/h over the highest in free energy of the top and the two sides, with no tunnelling, diffusion or count of equivalent paths. Where two fragments meet, a constant is per site, and is to be multiplied by both coverages. The adsorbate's atoms vibrate harmonically on a rigid slab, with imaginary modes and those under 50 cm⁻¹ raised to that, which understates the entropy of what is loosely bound. They leave out the layer's own vibrations and the entropy of its arrangements. The products apart have no energy here, so no rise to them is counted.", "°C": [200, 300, 400], "forward": {"rev-vdW-DF2_zero_point_change_to_the_top_eV": -0.04, "rev-vdW-DF2_prefactor_over_the_top_at_300_°C_per_s": "2.2e+13", "log10_rate_constant_per_s": {"rev-vdW-DF2": [-1.2, 1.3, 3.2], "r²SCAN+rVV10": [-8.6, -4.7, -2.0], "optB88-vdW": [0.7, 3.0, 4.5], "RPBE": [-3.1, -0.2, 1.9], "range": [9.3, 7.7, 6.5], "range_without_RPBE": [9.3, 7.7, 6.5]}}}, "in_rev-vdW-DF2": {"apart": {"RuOF4*": "Ru to 4 Al; F to 1 Al (×3); O to 2 Al", "Al*": "Al to 5 Al and 3 Ru"}, "along_the_path": {"before": {"eV_against_the_top_on_the_structures_mesh": -0.18, "parting_Ru1–F4_Å": 1.9, "forming_F4–Al7_Å": 6.14, "bonded": "Ru to 4 Al; F to 1 Al (×3); O to 2 Al; Al to 3 Al"}, "top": {"eV_against_the_top_on_the_structures_mesh": 0.0, "parting_Ru1–F4_Å": 1.9, "forming_F4–Al7_Å": 4.96, "bonded": "Ru to 5 Al; F to 1 Al (×3); O to 2 Al; Al to 3 Al"}, "after": {"eV_against_the_top_on_the_structures_mesh": -2.27, "parting_Ru1–F4_Å": 4.33, "forming_F4–Al7_Å": 1.66, "bonded": "Ru to 4 Al; F to 1 Al (×2); F to 2 Al; O to 2 Al; Al to 3 Al"}}, "at_the_top": {"bonds_to_the_slab_Å": {"Ru1–Al(l)": [2.57, 2.68, 2.71, 2.95, 3.15], "F2–Al(l)": [1.76], "F3–Al(l)": [1.79], "F5–Al(l)": [1.77], "O6–Al(l)": [1.82, 1.83], "Al7–Al(l)": [2.85, 2.88, 3.17]}, "own_bonds_Å": {"Ru1–F2": 2.2, "Ru1–F3": 2.12, "Ru1–F4": 1.9, "Ru1–F5": 2.14, "Ru1–O6": 2.1}, "bader_charge_e": -3.59, "bader_charges_e": {"Ru1": 0.64, "F2": -0.83, "F3": -0.85, "F4": -0.56, "F5": -0.81, "O6": -1.53, "Al7": 0.35}, "work_function_eV": {"the_layer_alone": 4.55, "with_it": 5.39}, "wavenumbers_cm-1": "40i 63 66 70 96 129 143 147 161 165 174 259 300 346 402 438 468 472 482 490 583", "structure_Å": "Ru1 0.00 0.00 3.46; F2 1.88 1.12 3.70; F3 -1.13 1.79 3.58; F4 -0.06 0.06 5.36; F5 1.35 -1.64 3.76; O6 -1.92 -0.83 3.32; Al7 -4.83 -1.04 4.55; Al(l) 1.49 -1.73 2.00; Al(l) -0.98 2.60 1.99; Al(l) -2.59 0.34 2.10; Al(l) 1.67 1.25 1.95; Al(l) -1.20 -1.97 2.09; Al(l) -3.95 -2.06 2.04; Al(l) -6.59 -1.94 2.07; Al(l) -5.33 0.39 2.10"}}, "notes": ["The equation's Al* is a further atom on the whole layer, which is often bound more weakly than the layer's own, and its coverage isn't the layer's. Handing the same piece to the layer's own atoms is another step, the plain splitting.", "Where a top lies below the reactants or the products, the barrier is only the rise to the higher of those."], "doubts": ["Some of these results are doubtful; see the notes after them."], "notes_on_the_results": {"doubts": ["In rev-vdW-DF2 2 of 5 starts of RuOF4* didn't stay as they were. The lowest of those became RuF* + 3 F* + O*, 3.94 eV below the given state, which may be short-lived.", "On PET-MAD 101 of 112 starts of RuOF4* broke up, so it may split as it lands. Its state is only the lowest that stayed whole.", "Al* moves an atom of the slab or the layer by 1.51 Å, so it doesn't simply lie on the face as that was cut."]}, "run_times": ["a search for a fragment's layers with the learned potential PET-MAD (84 atoms): 786 s on 16 vCPUs (AMD EPYC).", "anneals by molecular dynamics, and relaxations with a learned potential, and not DFT (78 atoms): 122 s on one shared H100.", "relaxations with a learned potential, and not DFT (78 atoms): 1 s on one shared H100.", "rev-vdW-DF2 relaxation of a slab in our DFT code, 3 runs (78 atoms): 26 to 43 s each on 16 vCPUs (AMD EPYC).", "rev-vdW-DF2 single point on a slab in our DFT code, with a search for lower electronic states, 4 runs (78 to 85 atoms): 35 to 893 s each on 16 vCPUs (AMD EPYC, Intel Xeon).", "a search for a fragment's poses with the learned potential PET-MAD (84 atoms): 1,753 s on 16 vCPUs (AMD EPYC).", "a search for a step's saddles with the learned potential PET-MAD (85 atoms): 3,267 s on 16 vCPUs (AMD EPYC).", "rev-vdW-DF2 search for a saddle and its ends in our DFT code, with the learned potential PET-MAD choosing the steps (85 atoms): 4,692 s on 16 vCPUs (Intel Xeon).", "r²SCAN+rVV10 single point on a slab in our DFT code, with a search for lower electronic states, 2 runs (78 to 85 atoms): 177 to 201 s each on 16 vCPUs (AMD EPYC, Intel Xeon).", "optB88-vdW single point on a slab in our DFT code, with a search for lower electronic states, 2 runs (78 to 85 atoms): 153 to 203 s each on 16 vCPUs (Intel Xeon).", "RPBE single point on a slab in our DFT code, with a search for lower electronic states, 2 runs (78 to 85 atoms): 46 to 59 s each on 16 vCPUs (AMD EPYC, Intel Xeon).", "rev-vdW-DF2 force constants of an adsorbate by finite differences in our DFT code, 2 runs (85 atoms): 281 to 510 s each on 16 vCPUs (AMD EPYC, Intel Xeon)."]}